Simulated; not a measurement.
{"formula": "TcIBr3", "space_group": "Cc", "property": "band gap", "method": {"name": "HSE06, without phonons or spin–orbit coupling", "program": "dft", "known_error": "In our one test on a magnet of a 4d or 5d metal HSE06's gap was about 2 eV wider than the measured one, and in 44 magnetic insulators of 3d metals it missed by 0.7 eV on average."}, "notes": ["Whether the gap is direct is judged in the zone of the magnetic cell, which is twice as large as the crystal's primitive cell and folds its bands.", "Spin–orbit coupling, which is left out, may change this gap.", "The remaining notes are on the crystal's structure and ground state.", "r²SCAN+rVV10 can choose the wrong magnetic order, or give one to a crystal that really has none."], "values": {"band_gap_eV": 1.82, "gap_type": "indirect, but nearly direct", "least_direct_gap_eV": 1.84, "band_gap_with_spin_orbit_eV": null}, "structure": {"cell": {"a": 7.506, "b": 15.547, "c": 6.373, "beta": 123.68}, "sites": [["Tc", "4a", 0, 0.0685, 0], ["I", "4a", 0.2557, 0.1818, 1.0051], ["Br", "4a", 0.2272, 0.0559, 0.4764], ["Br", "4a", 0.2625, 0.3256, 0.4949], ["Br", "4a", 0.2685, 0.4444, 0.0242]], "relaxed_in": "r²SCAN+rVV10", "starting_structure": "a calculated one from the Alexandria database"}, "ground_state": {"method": "r²SCAN+rVV10", "program": "dft", "energy_above_hull_meV_per_atom": 6, "band_gap_eV": 1.15, "band_gap_with_spin_orbit_eV": 1.02, "magnetic_order": "antiferromagnetic"}, "notes_on_the_results": {"notes": ["HSE06 with spin–orbit coupling isn't set up here for magnets. The change that the coupling makes in r²SCAN+rVV10 would leave a gap of 1.69 eV, but what it does to this partly filled shell there needn't hold in HSE06."]}, "run_times": {"this_property": ["HSE06 single point with band energies (20 atoms, 18 k-points, bands at 9 k-points, spin-polarised): 2.0 min on 32 vCPUs (Intel Xeon)."]}}